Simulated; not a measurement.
{"formula": "MgMnVS4", "space_group": "Imm2", "property": "lattice thermal conductivity", "of": {"temperature_K": 600}, "method": {"name": "the phonons' Boltzmann equation with three-phonon, four-phonon and isotope scattering but none by electrons or spins, and wave-like tunnelling between branches, on forces from r²SCAN", "program": "The DFT code, phono3py 4.13 and FourPhonon 1.3, with our own scripts for the force constants", "known_error": "In our test on six metals, against the lattice's part in published calculations that have the electrons' scattering, three came within 15% and three were about 2 to 4 times too high, and four carbides and nitrides that we checked for their high values were 4 to 9 times too high."}, "notes": ["The crystal is taken as perfectly ordered, and any mixing of its elements on one kind of site, as in a solid solution, would usually lower the conductivity, and greatly if their masses differ widely.", "The conductivity is a mean over directions, for the perfect lattice as it is at 0 K, whether or not that survives to this temperature.", "The force constants were fitted to the forces in 100 randomly displaced supercells, without the long-range forces of Born charges, which need a gap.", "The forces are those of the ferromagnetic state that was calculated, at 0 K. Heat that the spins carry is left out, and so is their scattering of phonons. That scattering would lower the lattice's part, above all where the spins are disordered.", "In r²SCAN the crystal has no gap, or one of under 0.1 eV. Heat that electrons carry, which is most of a good metal's, is left out, and so is their scattering of phonons. In our test, InAs, InSb and black phosphorus, whose calculated gaps are under 0.1 eV, came within 13% of their measured conductivities. Cu, TiC and θ-TaN came within 15% of the lattice's part in published calculations that have that scattering, but W was 4 times as high. Al was about 2 to 3.5 times as high as published even without it. TiN, HfN, TaC and NbC, which were checked for their high values, were 4 to 9 times as high as published lattice parts.", "The strongest bonds set the cubic forces' share, which says little of a loosely held atom.", "The carriers' medians are weighted by the heat that each mode carries, and that of the free path needn't be the product of the other two. These medians follow whichever modes still carry the heat, so more scattering can raise them.", "Branches are counted from the lowest at each wavevector.", "The phonons' mesh has 630 wavevectors, and a listed mode's share of the heat is that of all its equivalent wavevectors together. The modes nearest Γ also stand for the longer waves that the mesh misses, so their shares, and those of the lowest frequencies, depend on the mesh.", "Tunnelling between branches is in the conductivity, and is left out of the shares of the heat and of the medians.", "An element's sites are numbered in the order in which the structure lists them.", "The heat capacity and the diffusivity too are the vibrations' alone.", "The supercells' electrons are smeared by 0.2 eV, which weakens any anomaly that comes from the Fermi surface.", "Wavevectors q are in the reciprocal axes of the conventional cell.", "The remaining notes are on the crystal's structure and ground state.", "Without a U, r²SCAN can turn an insulating sulfide or selenide with moments into a metal, as r²SCAN did GaV₄S₈ in our tests, though most such metals had no gap in HSE06 either.", "r²SCAN can give a metal moments that are too large, or that the real one lacks, and can choose the wrong order."], "caution": "Some of these results are doubtful; see the notes after them.", "structure": {"cell": {"a": 7.072, "b": 7.233, "c": 10.5}, "sites": [["Mg", "2a", 0, 0, 0], ["Mg", "2b", 0, 0.5, 0.2517], ["Mn", "4d", 0, 0.2457, 0.6134], ["V", "4c", 0.2686, 0, 0.3696], ["S", "4c", 0.235, 0, 0.6028], ["S", "4c", 0.2761, 0, 0.1342], ["S", "4d", 0, 0.2199, 0.3777], ["S", "4d", 0, 0.2606, 0.8547]], "relaxed_in": "r²SCAN", "starting_structure": "a calculated one from the Alexandria database"}, "values": {"conductivity_W_per_m_K": 2.6, "conductivity_by_axis_W_per_m_K": {"a": 2.6, "b": 2.4, "c": 2.6}, "isotopically_pure_conductivity_W_per_m_K": 2.6, "conductivity_in_100_nm_grains_W_per_m_K": 2.0, "conductivity_by_axis_within_one_100_nm_grain_W_per_m_K": {"a": 2.0, "b": 1.9, "c": 1.9}, "frequency_below_which_heat_is_carried_in_100_nm_grains_cm-1": {"50%": 60, "90%": 153}, "percent_of_heat_by_the_lowest_three_branches_in_100_nm_grains": 79, "lattice_thermal_diffusivity_mm2_per_s": 1.2, "isochoric_heat_capacity_MJ_per_m3_K": 2.1, "heat_carriers": {"median_free_path_nm": 25, "median_speed_km_per_s": 3.2, "median_lifetime_ps": 6.6, "percent_of_heat_capacity_that_carries_half_the_heat": 0.55}, "frequency_below_which_heat_is_carried_cm-1": {"50%": 51, "90%": 135}, "percent_of_heat_by_frequency_cm-1": {"0 to 20": 4, "20 to 40": 29, "40 to 60": 28, "60 to 80": 18, "80 to 100": 5, "100 to 120": 3, "120 to 140": 3, "140 to 160": 3, "160 to 180": 2, "over 180": 4}, "percent_of_heat_by_branch": {"1": 23, "2": 40, "3": 21, "4": 1, "5": 1, "6": 2, "7 to 42": 11}, "modes_that_carry_the_most_heat": [{"branch": 3, "at": "q = (0, 1/7, 0)", "equivalent_wavevectors": 2, "frequency_cm-1": 41, "speed_km_per_s": 6.0, "lifetime_ps": 18, "percent_of_heat": 3.1}, {"branch": 2, "at": "q = (0, 0, 1/5)", "equivalent_wavevectors": 2, "frequency_cm-1": 23, "speed_km_per_s": 3.5, "lifetime_ps": 54, "percent_of_heat": 3.0}, {"branch": 2, "at": "q = (1/9, 0, 0)", "equivalent_wavevectors": 2, "frequency_cm-1": 19, "speed_km_per_s": 3.5, "lifetime_ps": 71, "percent_of_heat": 3.0}, {"branch": 2, "at": "q = (1/9, 1/7, 1/5)", "equivalent_wavevectors": 8, "frequency_cm-1": 37, "speed_km_per_s": 3.6, "lifetime_ps": 17, "percent_of_heat": 2.8}, {"branch": 1, "at": "q = (0, 0, 1/5)", "equivalent_wavevectors": 2, "frequency_cm-1": 22, "speed_km_per_s": 3.5, "lifetime_ps": 52, "percent_of_heat": 2.8}, {"branch": 2, "at": "q = (0, 1/7, 0)", "equivalent_wavevectors": 2, "frequency_cm-1": 23, "speed_km_per_s": 3.5, "lifetime_ps": 41, "percent_of_heat": 2.4}, {"branch": 2, "at": "q = (1/9, 1/7, 0)", "equivalent_wavevectors": 4, "frequency_cm-1": 30, "speed_km_per_s": 3.4, "lifetime_ps": 27, "percent_of_heat": 2.3}, {"branch": 3, "at": "q = (1/9, 0, 0)", "equivalent_wavevectors": 2, "frequency_cm-1": 33, "speed_km_per_s": 6.1, "lifetime_ps": 18, "percent_of_heat": 2.2}], "heat_capacity_weighted_anharmonic_linewidth_percent_of_frequency": 3.9, "cubic_forces_at_classical_thermal_displacements_percent_of_harmonic": 29, "four_phonon_percent_of_heat_carrying_phonons_scattering": 11, "tunnelling_percent_of_conductivity": 16}, "ground_state": {"method": "r²SCAN", "program": "dft", "energy_above_hull_meV_per_atom": 52, "magnetic_order": "ferromagnetic"}, "notes_on_the_results": {"notes": ["Its phonons live so long that scattering by electrons, which is left out, may well dominate. So the conductivity may be several times too high, and fall too fast with temperature.", "The conductivity would be 10% higher without four-phonon scattering, and unchanged in the relaxation-time approximation.", "Our own correction for the longest sound waves, which phono3py's mesh samples poorly, gives 13% of the conductivity.", "The grains' walls are taken to scatter every phonon. The conductivity in grains includes 0.40 W/(m K) of tunnelling, which was calculated again with the walls' scattering added to the modes' widths. The values by axis within one grain include tunnelling.", "Tunnelling isn't calculated again for the mean values without four-phonon scattering and with one isotope of each element, but is held at 0.40 W/(m K).", "By the fitted force constants, the lowest optical mode at Γ is 107 cm⁻¹, with 48% of its kinetic energy on S (35% on S3 and 11% on S1) and 43% on Mn; and the lowest mode of the waves that double the cell, at q = (0, 1/2, 1/2), is 54 cm⁻¹, moving the atoms mostly along a, with 52% of its kinetic energy on S (17% on S4 and 16% on S3), 27% on V and 16% on Mn. A mode can be low because its atoms are heavy, so these shares needn't show which atom is held most loosely.", "A separate calculation of its harmonic spectrum, by frozen waves, found no imaginary mode at its own wavevectors."]}, "run_times": {"this_property": ["Drawing of randomly displaced supercells: 1 s on 4 vCPUs (AMD EPYC).", "r²SCAN single point, 104 runs (spin-polarised): from 23 s (42 atoms, 24 k-points) to 7.5 min (70 atoms, 50 k-points) on 16 vCPUs, summing to 2.5 h.", "phono3py and FourPhonon, phonon Boltzmann transport with three-phonon scattering and randomly sampled four-phonon processes, after a fit of force constants to given forces (14 atoms, 630 three-phonon q-points): 4.6 min on 16 vCPUs (AMD EPYC).", "Together these used 41 vCPU-hours."]}}